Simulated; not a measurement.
{"formula": "NaMnF4", "space_group": "P2_1/c", "property": "surface energy and band edges", "of": {"face": "(0 1 0)", "termination": "F, with F at 0.55 Å beneath it as cut"}, "method": {"name": "r²SCAN+U (U = 1.7 eV on Mn) on a slab, with HSE06 for the band edges that are marked so", "program": "dft", "known_error": "Magnets with a gap are untested, and on ten faces of other crystals ionisation energies were on average 0.8 eV too low in r²SCAN and 0.4 eV off in HSE06, and up to 1.7 and 1.1 too low. No slab in those tests had a U."}, "notes": ["The slab was started in the crystal's magnetic order, and no other was tried at the face.", "The moments are sizes, for each element's outermost atoms, however deep those lie. Each is within a sphere whose radius is about 0.4 of its atom's shortest bond, so a change in that bond at the face changes the value by that alone.", "The cut isn't flat, but goes round some atoms.", "The cut breaks 12.7 Na–F (2.24 to 2.35 Å) and 6.4 Mn–F (2.17 Å) bonds per nm², for the two new faces together.", "In the slab's middle, the orbitals that have a U started from the crystal's own filling. Near its faces they went on from a thinner slab's, which had started from that too. The free atoms were slightly shaken. The outer ions' other fillings weren't searched, and one may lie lower.", "The slab is bare and stoichiometric. A learned potential (PET-OMat) chose its cut and starting positions, from which r²SCAN+U relaxed it, with its middle held. A reconstruction may have been missed.", "The remaining notes are on the crystal's structure and ground state.", "In our tests on five chlorides and bromides, the gap in r²SCAN with a U was up to 1.5 eV too narrow. We have tested no fluoride, whose gap may be several eV too narrow.", "r²SCAN+U can choose the wrong magnetic order, or give one to a crystal that really has none."], "caution": "Some of these results are doubtful; see the notes after them.", "structure": {"cell": {"a": 5.739, "b": 4.896, "c": 5.793, "beta": 108.79}, "sites": [["Na", "2a", 0, 0, 0], ["Mn", "2d", 0.5, 0, 0.5], ["F", "4e", 0.1943, 0.1551, 0.3854], ["F", "4e", 0.3762, 0.7331, 0.6629]], "relaxed_in": "r²SCAN+U (U = 1.7 eV on Mn)", "starting_structure": "a measured one from the Crystallography Open Database", "slab": {"atoms": 60, "thickness_A": 24.5, "surface_cell": {"a": 5.74, "b": 5.79, "gamma": 108.8}}}, "values": {"surface_energy_J_per_m2": 0.58, "ionisation_energy_eV": 7.26, "electron_affinity_eV": 5.11, "ionisation_energy_hse06_eV": 8.32, "electron_affinity_hse06_eV": 4.42, "gap_at_face_eV": 2.15, "tensile_surface_stress_averaged_over_directions_N_per_m": 0.3, "outer_atoms_move_out_from_slab_middle_A": {"F": -0.45}, "moment_within_spheres_of_topmost_atoms_μB": {"Mn": 3.2}, "their_moment_within_spheres_in_the_crystal_μB": {"Mn": 3.28}}, "ground_state": {"method": "r²SCAN+U", "program": "dft", "energy_above_hull_meV_per_atom": 0, "magnetic_order": "ferromagnetic", "kind_of_order_is_decided_in_this_method": false}, "notes_on_the_results": {"notes": ["In HSE06 the crystal and the slab may have their open shells in different states, so its band edges are less sure.", "Another cut of this face gives 0.52 J/m².", "The remaining notes are on the crystal's structure and ground state.", "The magnetic order is undecided, since the lowest states are too close to rank with confidence.", "The gap depends on the order: in r²SCAN+U and on the same k-points, another state, with opposed spins and no net moment, has a gap that is 0.06 eV wider."]}, "run_times": {"this_property": ["The learned potential PET-OMat, first guess at the structure, which DFT may not use (12 atoms): 7 s on 4 vCPUs (Intel Xeon).", "The learned potential PET-OMat, screening and relaxations of candidate slabs, 3 runs (at most 96 atoms): from 76 s (1 face) to 5.8 min (13 faces) on 16 vCPUs (AMD EPYC), summing to 8.8 min.", "r²SCAN+U relaxation in a fixed cell, 11 runs (spin-polarised): from 15 s (12 atoms, 90 k-points, 5 steps) to 96 s (60 atoms, 12 k-points, cell with vacuum, 6 steps) on 16 vCPUs (AMD EPYC), summing to 8.8 min.", "r²SCAN+U single point, 3 runs (12 atoms, spin-polarised): from 8 s (100 k-points) to 12 s (80 k-points) on 4 vCPUs (AMD EPYC), summing to 31 s.", "r²SCAN+U single point, 12 runs (spin-polarised, cell with vacuum): from 13 s (24 atoms, 9 k-points) to 66 s (60 atoms, 16 k-points) on 16 vCPUs (AMD EPYC), summing to 6.9 min.", "r²SCAN+U single point with band energies, 4 runs (spin-polarised, cell with vacuum): from 95 s (36 atoms, 20 k-points, bands at 38 k-points) to 2.7 min (60 atoms, 16 k-points, bands at 38 k-points) on 16 vCPUs (AMD EPYC), summing to 9.3 min.", "r²SCAN+U single point with band energies (12 atoms, 54 k-points, bands at 1 k-point, spin-polarised): 6 s on 4 vCPUs (AMD EPYC).", "HSE06 single point with band energies (12 atoms, 54 k-points, bands at 3 k-points, spin-polarised): 21 s on 16 vCPUs (AMD EPYC).", "HSE06 single point, 4 runs (spin-polarised, cell with vacuum): from 7.4 min (24 atoms, 9 k-points) to 32 min (36 atoms, 9 k-points) on 16 vCPUs (AMD EPYC), summing to 88 min.", "Together these used 33 vCPU-hours.", "These runs were for 4 cuts of its faces together."]}}